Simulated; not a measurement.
{"formula": "BiNi2Se3", "space_group": "P-3m1", "property": "band gap", "method": {"name": "HSE06, without phonons or spin–orbit coupling", "program": "dft", "known_error": "In our tests HSE06 left no gap in two magnets that are measured to have one of about 1 eV or more."}, "notes": ["The calculation keeps the crystal's symmetry, so it could miss a gap that needs orbitals or charges to order, or atoms to pair.", "The remaining notes are on the crystal's structure and ground state.", "Without a U, r²SCAN can turn an insulating sulfide or selenide with moments into a metal, as r²SCAN did GaV₄S₈ in our tests, though most such metals had no gap in HSE06 either.", "r²SCAN can give a metal moments that are too large, or that the real one lacks, and can choose the wrong order."], "values": {"band_gap_eV": 0.0}, "structure": {"cell": {"a": 7.32, "c": 5.195}, "sites": [["Bi", "2d", "1/3", "2/3", 0.3358], ["Ni", "1a", 0, 0, 0], ["Ni", "3e", 0.5, 0, 0], ["Se", "6i", 0.176, 0.824, 0.7765]], "relaxed_in": "r²SCAN", "starting_structure": "a calculated one from the Alexandria database"}, "ground_state": {"method": "r²SCAN", "program": "dft", "energy_above_hull_meV_per_atom": 57, "band_gap_eV": 0.0, "band_gap_with_spin_orbit_eV": 0.0, "magnetic_order": "antiferromagnetic"}, "run_times": {"this_property": ["HSE06 single point with band energies, 2 runs (24 atoms, 36 k-points, bands at 11 k-points, spin-polarised): 5.9 to 22 min each on 32 vCPUs (Intel Xeon).", "PBEsol+U single point, 6 runs (24 atoms, 8 k-points, spin-polarised): 27 to 76 s each on 4 vCPUs, summing to 4.8 min.", "PBEsol+U search for the lowest filling of the orbitals (24 atoms, 8 k-points, spin-polarised, light settings): 16 min on 16 vCPUs (Intel Xeon).", "Together these used 19 vCPU-hours."]}}